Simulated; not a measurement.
{"formula": "SrZnF4", "space_group": "I4_1/a", "property": "point defect", "of": {"defect": "interstitial F"}, "method": {"name": "r²SCAN supercell at one k-point, searched from several starting structures in PBEsol, relaxed in VASP, given its energies by single points in our DFT code, corrected for its size, and set against HSE06's band edges", "program": "VASP 6.6.1 for the supercells' structures, with our DFT code for their energies, our DFT code for the band edges and the permittivity, and pydefect 0.10.1 for the correction", "known_error": "This sort of defect wasn't checked systematically, but donors' levels deeper than 0.1 eV were 0.4 eV from measured ones on average, and anion vacancies' 0.6 eV, and localised holes were up to 0.8 eV too deep; formation energies were 0.5 eV off for Schottky and Frenkel pairs, nearly all in halides, and a like calculation of neutral oxygen vacancies was 0.8 eV off. All those tests but the oxygen vacancies' had VASP's energies for the supercells, and not our DFT code's. The cells weren't relaxed again in our DFT code, which would usually change the energies only slightly. A capture's relaxation and emission peak are more sensitive to that."}, "notes": ["Charges from +3 to −1 were calculated, in a supercell of 60 atoms whose images lie 10.4 Å apart. There, at one mean-value k-point, away from Γ, VASP relaxed 16 defect structures with PBEsol, and then, with r²SCAN, the best at each charge that the defect held. A relaxation stops, often at its first step in the second functional, once it is predicted to gain under 4 meV more in the first or 8 meV in the second, and that gain is counted. One that runs out of steps may have up to 50 meV left. The size correction (after Kumagai and Oba) uses a static permittivity of 8.0 to 11.6 by axis.", "Only its likeliest places were calculated, so a lower one may have been missed. Only the nearest neighbours are listed, so longer bonds may be left out. HSE06 often makes so wide a gap too narrow, by a few tenths of an eV or, in the widest, by over 2 eV, so levels may lie further from one edge or both than is given, and one just inside the true gap may be missed. The edges' error also passes into the formation energies of charged states, and of those with a shallow or localised carrier.", "The remaining notes are on the crystal's structure and ground state.", "The gap of a halide in r²SCAN is typically 25 to 35% too narrow, by our tests."], "caution": "Some of these results are doubtful; see the notes after them.", "structure": {"origin_choice": 2, "cell": {"a": 5.445, "c": 11.635}, "sites": [["Sr", "4a", 0, 0.25, 0.125], ["Zn", "4b", 0, 0.25, 0.625], ["F", "16f", 0.1638, -0.0036, 0.7103]], "relaxed_in": "r²SCAN", "starting_structure": "a measured one from the Crystallography Open Database"}, "values": {"host_band_gap_eV": 7.6, "stable_charges": [0, -1], "further_charges_may_be_stable": true, "transition_levels": [{"charges": "0/-1", "above_valence_band_eV": 2.86, "below_conduction_band_eV": 4.74, "kind": "hole localised at the defect"}], "formation_energy_with_fermi_level_at_valence_band_top_eV": {"+1": 0.87, "0": 0.37, "-1": 3.23}, "formation_energy_with_fermi_level_in_mid_gap_eV": -0.57, "growth_for_these_energies": {"favours_the_defect": "most", "chemical_potentials_from_elements_at_0_K_eV": {"F": -1.09}, "in_equilibrium_with": ["the phases into which the crystal would decompose, in its place", "F₂ gas at 1000 K and 1 bar"]}, "opposite_growth": {"chemical_potentials_from_elements_at_0_K_eV": {"F": -3.89}, "in_equilibrium_with": ["the phases into which the crystal would decompose, in its place", "elemental Zn", "solid ZnF₂ from the Materials Project"], "adds_to_formation_energy_eV": 2.8}, "unpaired_electrons": {"0": 1, "-1": 0}, "capture_of_a_carrier": {"charge_before": 0, "captures": "electron", "zero_phonon_line_eV": 4.74, "relaxation_energy_eV": 1.84, "mean_phonon_energy_meV": 60, "huang_rhys_factor": 30.8, "classical_barrier_to_nonradiative_capture_eV": 1.14, "emission_peak_if_radiative_eV": 2.9, "emission_width_at_300_K_eV": 0.86}}, "ground_state": {"method": "r²SCAN", "program": "our DFT code", "energy_above_hull_meV_per_atom": 17, "magnetic_order": "none"}, "notes_on_the_results": {"notes": ["Aligned by the mean electrostatic potential, HSE06's valence-band top lies 1.23 eV below r²SCAN's, and its conduction-band bottom 0.48 eV above r²SCAN's, whose gap is 5.89 eV with the supercell's settings. Unless it is said below, a deep level stays put while those edges move, so its depth changes by that edge's shift.", "The formation energies and levels are from single points in our DFT code with r²SCAN, at the same k-point, on the structures that VASP relaxed: the perfect cell's and the defect's at charges of +1, 0 and −1, and also as the trapped hole distorts it. The elements' energies are our DFT code's too, as the chemical potentials are. The structures, the spins, the orbitals that decide which states count and the relaxation that follows a capture are VASP's. So are r²SCAN's own gap and band edges above, and the energy by which the perfect crystal traps a carrier, which therefore compares only roughly with the energies here.", "At the level (0/−1) the hole is localised on a single Zn (one with 5 F neighbours). Its energy is taken from the orbital that it empties, in the distorted cell with that orbital filled, since r²SCAN would spread it out, and moves with the valence-band top from r²SCAN to HSE06. It isn't known whether the defect can turn positive, since no starting structure put a second hole into the first one's distortion.", "At a charge of −1, it has 2 Zn at 2.03 to 2.10 Å and 2 Sr at 2.64 to 2.92 Å, and 3 F atoms have moved 0.6 to 0.8 Å away from it. At a charge of 0 the defect has the localised hole. 58% of its orbital is on one Zn, with 39% in all on four F nearby. The Zn's 5 bonds to F, of 1.95 to 2.10 Å, change by between −0.26 and +0.01 Å. The Zn moves 0.21 Å relative to those neighbours.", "At a charge of +1 it or the atoms near it can rearrange, but the best such structure that was found misses being stable by 0.50 eV where it comes nearest: it has 2 F at 1.67 to 1.85 Å, and one F atom has moved 0.7 Å away from it.", "These energies put the crystal 17 meV per atom above its competing phases of other formulas, which is within the functional's error, so it is taken as level with them, which narrows the chemical potentials' range or fixes them. From its element at 0 K, whatever else that would form, it costs 1.09 eV less.", "At a charge of 0 the defect can capture an electron from the conduction-band bottom, which frees 4.74 eV. The atoms then move, by 3.4 amu^½ Å in mass-weighted distance, and give 1.84 eV to phonons, so the emission peaks at 2.90 eV. Of that relaxation, 0.68 eV is the correction for the cell's size, mostly for the ions' polarisation beyond it. The motion and its forces are only those within the cell. By the forces that set off that motion, the phonons' mean energy is 60 meV, and so the Huang–Rhys factor is 31. That makes the band 0.78 eV wide at half its height in the cold, and 0.86 eV at 300 K. The two states' parabolas cross 1.1 eV up, which is the classical barrier to capture without light. Any error in HSE06's gap passes into these energies. Stiff modes rule the phonons' mean energy, so the Huang–Rhys factor is a lower bound. The electron is taken from its band's edge, though by this method it first traps itself in this crystal, by 0.64 eV, which would lower the zero-phonon line by as much. In our tests in GaN, this method's emission peaks were 0.15 to 0.9 eV too low.", "By this method a hole also traps itself in the perfect crystal, by 1.53 eV, so no more than the rest of its depth binds it to the defect.", "F₂ is taken as no richer than at 1000 K and 1 bar, and all else is at 0 K. With the Fermi level less than 4.38 eV below the conduction-band bottom its energy is below zero, so it would form until it had pushed the Fermi level back.", "Another form of this crystal is 2 meV per atom lower, so this one may be unstable to a distortion that this supercell can't hold."]}, "run_times": {"this_property": ["Our DFT code, r²SCAN single point (12 atoms, 75 k-points): 8 s on 4 vCPUs (AMD EPYC).", "Our DFT code, HSE06 single point with band energies (12 atoms, 32 k-points, bands at 1 k-point): 25 s on 16 vCPUs (AMD EPYC).", "Our DFT code, r²SCAN single point with band energies (12 atoms, 128 k-points, bands at 4 k-points): 9 s on 4 vCPUs (AMD EPYC).", "Our DFT code, r²SCAN DFPT Γ-point phonons, permittivity and Born charges with their ground state (12 atoms, 75 k-points, further k-points of its own for the field's response): 16 s on 16 vCPUs (AMD EPYC).", "pydefect, finite-size charge corrections, 25 runs: 1 to 4 s each on 4 vCPUs, summing to 60 s.", "Our DFT code, r²SCAN single point, 5 runs (1 k-point): from 14 s (61 atoms, charged cell) to 34 s (61 atoms, spin-polarised) on 4 vCPUs (Intel Xeon), summing to 1.7 min.", "Our DFT code, r²SCAN single point with band energies (12 atoms, 128 k-points, bands at 15 k-points): 12 s on 4 vCPUs (Intel Xeon).", "Its runs, timed or not, include those on the perfect crystal, and any on an element, but not those behind its hull of competing phases."]}}